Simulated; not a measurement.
{"formula": "Ag2Cu2TiS4", "space_group": "I-42m", "property": "relaxed structure and formation energy", "method": {"name": "r²SCAN", "program": "dft", "known_error": "On compounds other than oxides and halides in our tests, it missed measured formation enthalpies by 0.06 eV per atom and volumes by 1.6% on average. Its competing phases and elements may have used any of our builds. Put on one zero, their energies agreed within 0.13 meV per atom in nine of ten, but about one magnetic run in fifty ended in another state."}, "notes": ["A learned potential took the relaxation's first steps, and DFT finished it. No distortion of lower symmetry was looked for, except any that an order of spins or orbitals brings, so the crystal may be unstable against one.", "The hull is built from a list of measured and predicted phases of these elements, in the same method. Most of those were relaxed by a learned potential and then loosely by DFT, which in a few left the potential's cell as it was.", "In our tests the cohesive energies of 22 transition metals missed by 0.4 eV per atom on average, and a compound carries its elements' errors in proportion.", "Our list of phases has no other structure of this formula, so none was compared.", "r²SCAN puts Cu's and Ag's filled d levels too high, so such a compound's gap is typically 0.6 to 1.1 eV too narrow, and can close."], "structure": {"cell": {"a": 5.528, "c": 11.691}, "sites": [["Ag", "4e", 0, 0, 0.2545], ["Cu", "4c", 0, 0.5, 0], ["Ti", "2a", 0, 0, 0], ["S", "8i", 0.2453, 0.2453, 0.107]], "relaxed_in": "r²SCAN", "before_relaxation": {"source": "a calculated one, made by putting other elements into a structure from the Materials Project or the Crystallography Open Database and relaxing it with the learned potential PET-OMat", "space_group": "I-42m", "cell": {"a": 5.563, "c": 11.722}, "sites": [["Ag", "4e", 0, 0, 0.2525], ["Cu", "4c", 0, 0.5, 0], ["Ti", "2a", 0, 0, 0], ["S", "8i", 0.2462, 0.2462, 0.1071]]}}, "values": {"formation_energy_eV_per_atom": -0.678, "energy_above_hull_meV_per_atom": 0, "cohesive_energy_eV_per_atom": 4.01, "band_gap_eV": 1.73, "gap_is_direct": false, "least_direct_gap_eV": 1.93, "density_g_per_cm3": 4.82, "volume_Å3_per_atom": 19.85, "magnetic_order": "none", "dimensions_of_bonding": 3, "is_polar": false, "nearest_neighbours_Å": {"Ti–S": 2.29, "Cu–S": 2.32, "Ag–S": 2.57}, "neighbours": {"Ag": "4 S (2 at 2.57 and 2 at 2.58 Å) and 1 Ti at 2.97 Å [AgS₄ tetrahedron, angles 96 to 115°]", "Cu": "4 S at 2.32 Å and 2 Ti at 2.76 Å [CuS₄ tetrahedron, angles 105 to 115°]", "Ti": "4 S at 2.29 Å, 4 Cu at 2.76 Å and 2 Ag at 2.97 Å [TiS₄ tetrahedron, angles 107 to 114°]", "S": "1 Ti at 2.29 Å, 2 Cu at 2.32 Å and 2 Ag at 2.57 and 2.58 Å"}, "shortest_distances_of_other_pairs_Å": {"Cu–Cu": 3.91, "Ag–Ag": 3.91, "Ag–Cu": 3.99}, "lowest_mixture_of_other_formulas": [{"formula": "AgCu3TiS4", "space_group": "P-43m", "share_of_atoms": 0.636, "formation_energy_eV_per_atom": -0.71, "structure_is_from": "our own calculations"}, {"formula": "Ag2S", "space_group": "Cmcm", "share_of_atoms": 0.222, "formation_energy_eV_per_atom": -0.125, "structure_is_from": "the Materials Project"}, {"formula": "CuTi4S8", "space_group": "F-43m", "share_of_atoms": 0.131, "formation_energy_eV_per_atom": -1.427, "structure_is_by_analogy": true}, {"formula": "AgS2", "space_group": "Pa-3", "share_of_atoms": 0.01, "formation_energy_eV_per_atom": -0.08, "structure_is_by_analogy": true}], "energy_above_that_mixture_meV_per_atom": -10}, "notes_on_the_results": {"notes": ["Through its 4 S, Ag shares an edge with 1 Ti, and corners with 4 Ag (Ag–S–Ag 99°), 8 Cu and 2 Ti. Through its 4 S, Cu shares edges with 2 Ti, and corners with 8 Ag and 4 Cu (Cu–S–Cu 115°). Through its 4 S, Ti shares edges with 2 Ag and 4 Cu, and corners with 4 Ag.", "The formation energy is relative to fcc Ag, fcc Cu, ω-Ti (lower in r²SCAN than its usual form) and orthorhombic S₈.", "No moments survive from a start with parallel spins.", "The band gap is indirect, from a point near k = (0.44, 0.44, 0) to a point near k = (0.17, 0.17, 1). The least direct gap lies at the zone-boundary point k = (0.5, 0.5, 0). Here k is in the reciprocal axes of the conventional cell."]}, "run_times": {"relaxation_and_ground_state": ["The learned potential PET-MAD, first guess at the structure, which DFT may not use (9 atoms): 11 s on 4 vCPUs (Intel Xeon).", "r²SCAN single point, 2 runs (9 atoms): 14 s (75 k-points, spin-polarised) and 14 s (200 k-points) on 4 vCPUs (AMD EPYC).", "r²SCAN relaxation (9 atoms, 75 k-points, 5 steps): 16 s on 4 vCPUs (AMD EPYC).", "r²SCAN single point with band energies, 3 runs (9 atoms, 75 k-points): from 11 s (bands at 14 k-points) to 17 s (bands at 40 k-points) on 4 vCPUs (AMD EPYC), summing to 39 s.", "Together these used 6.3 vCPU-minutes."]}}